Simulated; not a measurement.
{"formula": "Pb", "space_group": "Fm-3m", "property": "sound speeds, the Debye temperature, and rough estimates of the thermal conductivity", "method": {"name": "Christoffel's equation for sound, starting from the crystal as relaxed in PBEsol", "program": "dft", "run_in": "PBEsol", "by_quantity": ["Debye temperature, longitudinal speed of sound, transverse speed of sound: PBEsol, from the elastic constants"], "in_general": "The elastic constants, from strained cells in the ground state's own method, give the speeds and the Debye temperature. Cahill's model gives the conductivity of a glass, and Slack's formula a rough one for the crystal, with no scattering calculated and the anharmonicity guessed from Poisson's ratio. In our test on 51 measured crystals, with r²SCAN's elastic constants, Slack's was typically off by a factor of 2.6, either way. The ground state's own program gives the stresses. Our own scripts fit the elastic constants to them, and apply the published formulas."}, "values": {"longitudinal_sound_speed_of_a_polycrystal_in_km/s": 2.37, "shear_sound_speed_of_a_polycrystal_in_km/s": 1.05, "Debye_mean_of_the_sound_speeds_in_km/s": 1.16, "highest_sound_speed_in_any_direction_in_km/s": 2.54, "lowest_sound_speed_in_any_direction_in_km/s": 0.74, "acoustic_impedance_of_a_polycrystal_in_MRayl": 27.1, "Debye_temperature_from_the_elastic_constants_in_K": 111, "least_lattice_thermal_conductivity_at_300_K_by_Cahill's_model_in_W/(m_K)": 0.25, "lattice_thermal_conductivity_at_300_K_by_Slack's_formula_in_W/(m_K)": null}, "structure": {"cell": {"a": 4.936}, "sites": [["Pb", "4a", 0, 0, 0]], "relaxed_in": "PBEsol", "starting_structure": "a measured one from the Crystallography Open Database"}, "notes_on_the_results": {"notes": ["Sound, from the elastic constants by the DFT code's PBEsol: in a polycrystal 2.37 km/s lengthwise and 1.05 in shear, from a bulk modulus of 47.5 GPa, a shear modulus of 12.6 GPa and a density of 11.44 g/cm³. Its acoustic impedance is 27.1 MRayl.", "The three waves' speeds in km/s are 2.21, 1.32 and 1.32 along a. Over all directions they range from 0.74 to 2.54.", "Debye temperature: 111 K, from a mean speed of 1.16 km/s, which is over the single crystal's directions and weights the slowest waves most.", "Cahill's model gives 0.25 W/(m K) at 300 K for the conductivity that its lattice would have as a glass, which is roughly the least that it could have.", "In PBEsol it is a metal, whose electrons carry and scatter heat, so Slack's estimate is left out."]}, "run_times": {"this_calculation": ["PBEsol relaxation in a fixed cell for the elastic constants, 2 runs (1 atom, 23×23×23 k-mesh, 1 step): 6 s each on 4 vCPUs (AMD EPYC)."]}}